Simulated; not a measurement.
{"formula": "SnPO4", "space_group": "C2/m", "property": "Mössbauer parameters", "of": {"nucleus": "119Sn"}, "method": {"name": "r²SCAN", "program": "dft", "known_error": "In our tests its isomer shifts missed 27 measured ones by 0.12 mm/s on average, and its splittings were typically a quarter off, and too large for tin(II)."}, "notes": ["The parameters are for atoms at rest. Velocities are for the γ ray of 23.87 keV. The splitting has the sign of eQVzz, for the excited level's tabulated quadrupole moment Q of −132 mb (Stone, IAEA, INDC(NDS)-0833, 2021). A site's number counts its element's sites in the structure's order.", "The isomer shift is against CaSnO₃ or SnO₂, from the density at the nucleus by a straight line that is fitted to the measured shifts of 27 sites. How well it ranks similar crystals hasn't been tested.", "Spin–orbit coupling is left out, which can move the gradients at and beside Sn. In our tests it moved some heavy elements' by next to nothing, and Bi's in Bi₂Se₃ by over half.", "The remaining notes are on the crystal's structure and ground state.", "The gap in r²SCAN is typically 20 to 30% too narrow, by our tests."], "values": {"sites": {"Sn1": {"isomer_shift_mm_per_s": -0.16, "quadrupole_splitting_mm_per_s": 0.44, "Vzz_1e21_V_per_m2": -5.28, "asymmetry": 0.04, "Vzz_axis": "towards a neighbouring O"}, "Sn2": {"isomer_shift_mm_per_s": 4.63, "quadrupole_splitting_mm_per_s": 0.81, "Vzz_1e21_V_per_m2": -9.39, "asymmetry": 0.53, "Vzz_axis": "at 24° to its shortest bond (to O)"}}, "mean_isomer_shift_mm_per_s": 2.23}, "structure": {"cell": {"a": 8.092, "b": 5.29, "c": 7.502, "beta": 91.69}, "sites": [["Sn", "2a", 0, 0, 0], ["Sn", "2c", 0, 0, 0.5], ["P", "4i", 0.362, 0, 0.2181], ["O", "4i", 0.2435, 0, 0.0554], ["O", "4i", 0.2872, 0, 0.3994], ["O", "8j", 0.0261, 0.2605, 0.7983]], "relaxed_in": "r²SCAN", "starting_structure": "a calculated one from the Open Quantum Materials Database"}, "ground_state": {"method": "r²SCAN", "program": "dft", "energy_above_hull_meV_per_atom": 47, "magnetic_order": "none"}, "notes_on_the_results": {"notes": ["By Löwdin's projections, Sn1's valence shell holds 0.76 s and 1.38 p electrons, of which the p orbital along the axis of Vzz holds 0.46 electrons, and the two across it 0.46 each on average; Sn2's valence shell holds 1.95 s and 0.90 p electrons, of which the p orbital along the axis of Vzz holds 0.37 electrons, and the two across it 0.27 each on average. These counts move charge from anions to cations, so they compare only between sites with like neighbours, and to about 0.03 electron. In our tests an imbalance of under 0.2 electron followed the gradient poorly. In a few test crystals an s electron was worth about +3.6 mm/s of shift, and a p electron −0.4.", "The remaining notes are on the crystal's structure and ground state.", "The crystal lies 47 meV per atom above another structure of this formula, one built by analogy with a form of PbSnP₂O₈, in space group P2_1/c."]}, "run_times": {"this_property": ["r²SCAN single point with electric field gradients (12 atoms, 256 k-points): 13 s on 4 vCPUs (AMD EPYC).", "r²SCAN single point (12 atoms, 256 k-points): 14 s on 4 vCPUs (AMD EPYC).", "Together these used 1.8 vCPU-minutes."]}}